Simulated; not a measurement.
{"formula": "NaAuF5", "space_group": "P-1", "property": "refractive index and optical absorption", "method": {"name": "r²SCAN by independent particles, moved to HSE06's gap, without excitons, local fields, phonons or spin–orbit coupling", "program": "dft", "known_error": "In our tests on 54 crystals with direct gaps over 1.2 eV, it missed the refractive index measured below the gap by 3% on average, while Abbe numbers were about a quarter too high, and absorption near the edge was often only half the measured."}, "notes": ["If p, d or f levels of Au form a band edge, spin–orbit coupling mixes them, which can brighten a weak or forbidden transition, though not one that parity forbids, and can shrink the spread between polarisations.", "If this gap lies between the filled and the empty d levels of Au, excitations within that shell can absorb light far below it.", "The onsets share the error of HSE06's gap. In our one test on a compound with trivalent Cu, Ag or Au, the mixed-valent AgO, HSE06's gap was a few tenths of an eV narrower than the measured one, though it often overstates other metals' gaps between d levels.", "Coordinates of k are in the reciprocal axes of the conventional cell.", "The remaining notes are on the crystal's structure and ground state.", "In our tests on compounds of Rh, Ir, Pd, Pt or Au with oxygen or a halogen, the gap in r²SCAN was typically 30 to 50% narrower than HSE06's, which may itself be too wide.", "With spin–orbit coupling a gap in r²SCAN is usually too narrow, so it needn't be nearer the real one than the gap without."], "caution": "Some of these results are doubtful; see the notes after them.", "values": {"refractive_index_at_long_wavelengths": 1.67, "electronic_permittivity": 2.79, "refractive_index_at_589_nm": 1.71, "refractive_index_at_589_nm_by_polarisation": {"at 45° from c": 1.66, "at 34° from a": 1.7, "at 42° from b": 1.76}, "birefringence_at_long_wavelengths": 0.105, "birefringence_at_589_nm": 0.107, "abbe_number": 25, "onset_of_direct_absorption_at_1_per_μm_eV": 3.71, "onset_above_band_gap_eV": 0.07, "onset_of_direct_absorption_at_10_per_μm_eV": 4.49, "direct_absorption_at_589_nm_per_μm": 0, "efficiency_of_an_ideal_solar_cell_0.5_μm_thick_by_direct_absorption_percent": 0.5}, "structure": {"cell": {"a": 4.736, "b": 5.206, "c": 8.412, "alpha": 80.4, "beta": 89.01, "gamma": 77.99}, "sites": [["Na", "2i", 0.0322, 0.5254, 0.7139], ["Au", "1a", 0, 0, 0], ["Au", "1f", 0.5, 0, 0.5], ["F", "2i", 0.1404, 0.0808, 0.1936], ["F", "2i", 0.1285, 0.2195, 0.5353], ["F", "2i", 0.2204, 0.6438, 0.0496], ["F", "2i", 0.2928, 0.1361, 0.8744], ["F", "2i", 0.4407, 0.6909, 0.6485]], "relaxed_in": "r²SCAN", "starting_structure": "a calculated one from the Alexandria database"}, "ground_state": {"method": "r²SCAN", "program": "dft", "energy_above_hull_meV_per_atom": 23, "magnetic_order": "none"}, "notes_on_the_results": {"notes": ["Every transition is moved up by 1.50 eV, which makes the least direct gap 3.66 eV, as in HSE06. The band gap in HSE06 is 3.64 eV, and without phonons nothing is absorbed between the two.", "The transition across r²SCAN's least direct gap, at the zone-boundary point k = (0.5, 0.5, 0), is forbidden or nearly so: its Kane energy 2|p|²/m is under 0.01 eV. No transition at that point up to 3.0 eV higher has a mean Kane energy of 1 eV.", "Some polarisation reaches 1 per μm at 3.67 eV, and each has done so by 3.87 eV. But they don't all reach it at once until 4.57 eV.", "Up to 11 eV, the mean ε₂, smoothed by 0.1 eV, has peaks of 1.6 at 4.6 eV, 2.9 at 6.3 eV and 8.3 at 7.4 eV.", "Spin–orbit coupling, which is left out, narrows the least direct gap by 0.18 eV, and may move the onsets by as much.", "In hindsight, the test on AgO probably shows no error of HSE06's."]}, "run_times": {"this_property": ["HSE06 single point with band energies (14 atoms, 60 k-points, bands at 6 k-points): 28 s on 16 vCPUs (Intel Xeon).", "r²SCAN single point with independent-particle optics (14 atoms, 90 k-points, 106 bands, k·p interpolation between the k-points): 62 s on 4 vCPUs (Intel Xeon).", "r²SCAN single point with independent-particle optics (14 atoms, 90 k-points, 1 k-point for the optics, 21 empty bands): 25 s on 4 vCPUs (Intel Xeon).", "Together these used 13 vCPU-minutes."]}}